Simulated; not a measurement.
{"formula": "Cs3AgSe2", "space_group": "R-3c", "property": "Bader charges", "method": {"name": "r²SCAN+rVV10, with Bader's analysis of the density", "program": "our DFT code", "known_error": "In our tests on over 100 crystals, our DFT code's and VASP's mean charges of an element differed by 0.01 e in the median, and by about 0.3 e at most, in perchlorates, where our DFT code's match a calculation with all the electrons."}, "notes": ["A Bader charge is not an oxidation state: in a salt it's usually smaller, and in an alloy it also counts how the atoms share the space.", "Our own script averages the atoms' charges, and gives any maximum of the density on a bond between two like atoms of a non-metal or metalloid to those atoms.", "The remaining notes are on the crystal's structure and ground state.", "r²SCAN+rVV10 puts Cu's and Ag's filled d levels too high, so such a compound's gap is typically 0.6 to 1.1 eV too narrow, and can close."], "structure": {"cell": {"a": 9.68, "c": 19.349}, "sites": [["Cs", "18e", 0.2811, 0, 0.25], ["Ag", "6b", 0, 0, 0], ["Se", "12c", 0, 0, 0.1266]], "relaxed_in": "r²SCAN+rVV10", "starting_structure": "a calculated one, made by putting other elements into a structure from the Materials Project or the Crystallography Open Database and relaxing it with the learned potential PET-OMat"}, "values": {"mean_charges_e": {"Cs": 0.76, "Ag": 0.0, "Se": -1.15}, "mean_basin_volumes_Å3": {"Cs": 42.5, "Ag": 33.9, "Se": 45.6}}, "ground_state": {"method": "r²SCAN+rVV10", "program": "our DFT code", "energy_above_hull_meV_per_atom": 0, "magnetic_order": "none"}, "notes_on_the_results": {"notes": ["The basins leave out 4% of the cell, where the density is under 0.001 electrons per bohr³."]}, "run_times": {"this_property": ["Our DFT code, r²SCAN+rVV10 single point with Bader charges (12 atoms, 80 k-points): 64 s on 4 vCPUs (Intel Xeon)."]}}